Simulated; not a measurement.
{"fragment": "H2O", "formula": "H2O", "covered_by": "O*, 24 in the cell, or 17.7 a nm²", "face": "Mo₃Si(110)", "about": "Part of a network of reactions for the thermal atomic layer deposition of Mo3Si on itself. The slab was cut from the crystal at rev-vdW-DF2's lattice (a = 4.891 Å), and is 6.7 Å thick, with its lowest 44% of atoms held and Si outermost. In rev-vdW-DF2 it had the lowest surface energy of 15 endings of 5 low-index faces that aren't polar, each in its smallest cell, at chemical potentials midway between those of the film's equilibria with its two neighbouring solids. In rev-vdW-DF2's tests of this slab with Cl, CO and an adatom, a finer k-mesh than the energies' moved an energy of adsorption by up to 0.008 eV (0.5%), a wider cell (where the site was the same) by 0.005 eV (0.3%), and more held layers by 0.05 eV (3.1%), where the percentages are of those energies' mean size.", "method": "Plane-wave PAW DFT in our DFT code. rev-vdW-DF2 made the structures and vibrations, from starts that learned potentials proposed, and r²SCAN+rVV10, optB88-vdW and RPBE are single points on those structures. optB88-vdW is close kin to rev-vdW-DF2, so their agreement shows little. RPBE has no dispersion, so it binds large fragments too weakly, to the slab and to each other. A star marks what is adsorbed. Energies are electronic, with no zero-point energy unless they say so. PET-MAD ran with D3 dispersion. The slab is Mo48Si24, with its lowest 32 atoms held, in a cell of 1.35 nm² by 22.5 Å, with a dipole correction. Its k-mesh is 2×2 shifted for structures and 3×3 shifted for energies, which are extrapolated from a Gaussian smearing of 0.2 eV. Each energy had a search for lower electronic states. rev-vdW-DF2's also tested for a magnet, and the other methods have spin only where it found one. In a bond or a structure the slab's atoms are marked (s) and the layer's (l), and z is from the slab's highest atom under the layer alone. Atoms count as bonded within 1.22 times the sum of their covalent radii plus 0.1 Å, and hollows of different stacking aren't told apart. Wavenumbers are with the slab held still, so by the reduced mass the stretch of a bond to one of its atoms is too low, by up to about half where that atom is much the lighter. The layer is held still too, so the stretch of a heavy atom's bond to one of its light atoms can be several times too low. The layer's copies are spectators, and whatever the equation names is added to them. Every structure has that same count, which stay whole on the slab but are arranged anew, and its energy is taken against the layer alone, as its own search arranged it, which needn't be the lowest way. What is added can squeeze the spectators into the rest of a small cell, which can cost more than on a wide face at this coverage. Only a metal atom that is added, bare or in a complex, may bond to spectators, and not if one of its ligands is their like. Any other bond to one counts as another species, and so as another step. Whether such a layer would form, or last at a process's temperature, isn't tested here.", "the_layer_alone_in_rev-vdW-DF2": {"copies_by_their_bonds": {"O to 2 Mo and 1 Si": 13, "O to 1 Mo and 1 Si": 5, "O to 3 Mo and 1 Si": 3, "O to 2 Si": 1, "O to 2 Mo and 2 Si": 1, "O to 1 Mo and 2 Si": 1}, "copies_under_a_slab_atom": 3, "it_rebuilds_the_face": "It moves atoms of the slab by up to about 1.4 Å."}, "known_errors": ["Against 9 binding energies of H, O and small molecules on Ru, Rh and Ir, derived from measurements, the mean absolute error was 0.33 eV (29% of the mean size) in rev-vdW-DF2, 0.49 (43%) in r²SCAN+rVV10, 0.33 (29%) in optB88-vdW and 0.29 (25%) in RPBE. In rev-vdW-DF2, all of them were too strong. RPBE's error is mostly that of NH₃ and two alkanes, which it binds too weakly or not at all. In rev-vdW-DF2, 7 differences between them of over 0.2 eV (0.61 on average) were 25% off, and 100% had the right sign. So rev-vdW-DF2 missed our pass mark (0.2 eV and 25%, with differences under 50% off and 85% right in sign). Trends between faces are barely tested. No measured case had a halogen, a precursor or a large ligand, or was on Mo or a compound.", "That check is of clean faces. Among spectators only two values were checked, water's binding among O on Ru and CO's barrier to burning among O on Rh (with 0.44 of a layer, against the measured 0.5), and the mean absolute error was 0.18 eV (20% of the mean size) in rev-vdW-DF2, 0.33 (37%) in r²SCAN+rVV10, 0.18 (21%) in optB88-vdW and 0.27 (30%) in RPBE. These are too few for a pass.", "A lower arrangement may exist. A fragment that is no step's reactant has seldom had such a start.", "Of 161 random states and tops on covered faces, a search twice as long from another seed found one lower by over 0.1 eV for 29 (18%), by 1.12 eV at most, and only a higher one for 25. It found one for 1 of the 2 that had none.", "In 14 random cases with no spin in the narrower cells, VASP's r²SCAN+rVV10 gave the saddles' heights over their two ends within 0.008 eV of this program's on average (1.0% of their mean size), and 0.04 eV at worst."], "search": "The learned potential PET-MAD relaxed 120 starts, and then 64 changes to the lowest. Some were set aside, as it bonded to a spectator (56 starts); two spectators came within bonding distance (20 starts); one of the slab's atoms left its site (6 starts). Another learned potential relaxed the lowest again. DFT relaxed 4 of the proposed structures.", "reaction": "H2O(g) → H2O*", "its_energy_eV": {"covered": {"rev-vdW-DF2": -1.8, "r²SCAN+rVV10": -1.98, "optB88-vdW": -1.88, "RPBE": -1.21, "range": "0.77 eV, 45% of their mean size (0.18 eV without RPBE)", "signs": "agree"}, "clean": {"rev-vdW-DF2": -0.6, "r²SCAN+rVV10": -0.7, "optB88-vdW": -0.6, "RPBE": -0.2}}, "rise_from_the_clean_face_eV": {"rev-vdW-DF2": -1.2, "r²SCAN+rVV10": -1.28, "optB88-vdW": -1.28, "RPBE": -1.01, "range": "0.27 eV, 23% of their mean size (0.08 eV without RPBE)", "signs": "agree"}, "in_rev-vdW-DF2": {"bonded": "O to 1 Si", "bonded_on_the_clean_face": "O to 1 Mo", "bonds_to_the_slab_Å": {"O1–Si(s)": [1.83]}, "own_bonds_Å": {"O1–H2": 1.02, "O1–H3": 0.98}, "bader_charge_e": 0.02, "bader_charges_e": {"O1": -1.26, "H2": 0.66, "H3": 0.62}, "work_function_eV": {"the_layer_alone": 5.85, "with_it": 5.36}, "to_the_nearest_spectators_Å": ["H2–O(l) 1.95", "H2–O(l) 2.20", "O1–O(l) 2.42"], "structure_Å": "O1 0.00 0.00 1.24; H2 -0.75 -0.63 0.95; H3 0.73 -0.52 1.63; Si(s) 0.37 1.08 -0.19; O(l) -2.34 -1.48 0.22; O(l) -0.09 -2.13 -0.52; O(l) -1.12 0.63 -0.82"}, "notes_on_the_results": {"doubts": ["H2O*, with the layer, moves an atom of the slab by about 1.34 Å, so it doesn't simply lie on the face as that was cut."]}, "run_times": ["a search for a fragment's layers with the learned potential PET-MAD (104 atoms): 3,660 s on 16 vCPUs (AMD EPYC).", "anneals by molecular dynamics, and relaxations with a learned potential, and not DFT (96 atoms): 106 s on one shared H100.", "relaxations with a learned potential, and not DFT, 2 runs (96 to 99 atoms): 2 to 4 s each on one shared H100.", "rev-vdW-DF2 relaxation of a slab in our DFT code, 8 runs (96 to 99 atoms): 92 to 469 s each on 16 vCPUs (AMD EPYC, Intel Xeon).", "rev-vdW-DF2 single point on a slab in our DFT code, with a search for lower electronic states, 5 runs (96 to 99 atoms): 25 to 1,463 s each on 16 vCPUs (AMD EPYC, Intel Xeon).", "a search for a fragment's poses with the learned potential PET-MAD (75 atoms): 124 s on 16 vCPUs (AMD EPYC).", "a search for a fragment's poses among spectators with the learned potential PET-MAD (99 atoms): 1,377 s on 16 vCPUs (AMD EPYC).", "r²SCAN+rVV10 single point on a slab in our DFT code, with a search for lower electronic states, 3 runs (96 to 99 atoms): 146 to 242 s each on 16 vCPUs (AMD EPYC).", "optB88-vdW single point on a slab in our DFT code, with a search for lower electronic states, 3 runs (96 to 99 atoms): 59 to 83 s each on 16 vCPUs (AMD EPYC, Intel Xeon).", "RPBE single point on a slab in our DFT code, with a search for lower electronic states, 3 runs (96 to 99 atoms): 38 to 75 s each on 16 vCPUs (AMD EPYC).", "rev-vdW-DF2 force constants of an adsorbate by finite differences in our DFT code (99 atoms): 346 s on 16 vCPUs (AMD EPYC)."]}